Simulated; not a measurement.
{"formula": "BaLaSe2", "space_group": "R-3m", "property": "optical response and colour of a metal", "method": {"name": "r²SCAN+rVV10", "program": "dft", "known_error": "In our tests on 21 metals, its reflectance near 633 nm missed the measured one by 4 percentage points in the median, but by 19 to 28 in copper, TiN and AuAl₂, and in an earlier test by 38 in VN."}, "notes": ["The spectrum is that of independent particles, without local fields or spin–orbit coupling. The free electrons' damping isn't calculated, but taken as 0.1 eV. The transitions between bands are smeared by 0.1 eV, and their lifetimes, which would smooth peaks and dips, are left out.", "A reflectance is a flat surface's at normal incidence, and the colour is that of its mirror reflection in daylight. They and ε are means over polarisations. The film is free-standing and has that mean ε, and the sunlight is AM1.5G. The sphere is far smaller than the wavelength, and a value for a range is a mean over photon energy. The dip is the lowest clear local minimum from 390 to 750 nm, and its place is only rough.", "r²SCAN+rVV10 misplaces the f levels of La, so the transitions from or to them are unreliable.", "The lowest plasmon is taken as the first energy at which ε₁ rises through zero with an ε₂ under 2, or under 5 if that zero is sharp. The strongest peak of energy loss can lie far higher."], "values": {"unscreened_plasma_energy_of_free_electrons_eV": 3.91, "polarisation_of_plasmon_and_onset": "none, as they are those of the mean ε", "lowest_plasmon_eV": 1.56, "interband_onset_eV": null, "width_of_clear_window_above_plasmon_eV": 0.0, "reflectance_percent": {"450 nm": 10, "550 nm": 6, "633 nm": 13, "650 nm": 14}, "permittivity_at_633_nm": {"ε1": 1.1, "ε2": 2.0}, "dip_in_reflectance": {"wavelength_nm": 530, "reflectance_percent": 6}, "interband_ε2": {"0.5 eV": 4.1, "0.75 eV": 1.8, "1 eV": 0.74, "1.25 eV": 0.67, "1.5 eV": 0.91, "2 eV": 1.7, "3 eV": 0.34, "5 eV": 6.6}, "colour_CIELAB": {"L*": 34, "a*": 16, "b*": -6, "C*": 18}, "sunlight_absorbed_by_an_opaque_piece_percent": 62, "daylight_through_a_10_nm_film_percent": 86, "width_of_hyperbolic_range_eV": 0.0, "absorption_of_a_small_sphere_in_water_um2_per_um3": {"400 to 700 nm": 8.3, "700 to 1350 nm": 30}, "mean_interband_ε2_from_800_to_2500_nm": 1.3}, "structure": {"cell": {"a": 4.424, "c": 22.251}, "sites": [["Ba", "3a", 0, 0, 0], ["La", "3b", 0, 0, 0.5], ["Se", "6c", 0, 0, 0.2428]], "relaxed_in": "r²SCAN+rVV10", "starting_structure": "a calculated one from the Alexandria database"}, "ground_state": {"method": "r²SCAN+rVV10", "program": "dft", "energy_above_hull_meV_per_atom": 28, "magnetic_order": "none"}, "notes_on_the_results": {"notes": ["With the transitions between bands, the lowest plasmon lies at 1.56 eV, where the mean ε₁ rises through zero and ε₂, with the free electrons' part, is 1.5. By axis, the lowest plasmons are: 1.53 eV across c and 1.64 eV along c.", "Up to 8 eV, the mean ε₂ of the transitions between bands has local peaks of 2.2 at 1.8 eV and 8.0 at 6.2 eV. It is already over 1 at 0.3 eV, the lowest energy that is looked at, so no onset is given. But it falls under 1 higher up. Counting only energies below 5 eV, it stays there longest from 2.33 eV, and that stretch ends at 3.37 eV. It is over 1 at the plasmon, so no clear window, in which it would stay under 1, opens there.", "At 633 nm, depending on the polarisation, it reflects 16% across c and 8% along c, a contrast of 8 points.", "Between 0.5 and 5 eV, a small sphere of it in water absorbs with its most prominent peak at 1.30 eV, where its cross-section for each volume is 96 μm² per μm³ and ε is −3.8 + 1.3i for the polarisation that absorbs most. The sphere's plasmon needs ε₁ near −3.5 and a small ε₂.", "From 6.94 eV to 7.20 eV, ε₁ is negative for one polarisation and positive for another, and that is the widest of several such stretches. But to count as hyperbolic it has to be larger in size than ε₂ in both, and no such range is 0.05 eV wide. Within that stretch it comes nearest at 7.06 eV, where ε is −0.54 + 7.3i across c and 0.58 + 7.7i along c."]}, "run_times": {"this_property": ["r²SCAN+rVV10 single point with independent-particle optics (4 atoms, 500 k-points, 79 bands, k·p interpolation between the k-points): 44 s on 4 vCPUs (AMD EPYC)."]}}